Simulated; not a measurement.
{"reaction": "Sn(tBu)Cl3 → SnCl3 + tBu", "what": "Loss of tBu from (tert-butyl)trichlorotin as a radical, in the gas", "ligands": {"tBu": "tert-butyl"}, "about": "Each species is calculated as one uncharged molecule in vacuum, in its lowest form found, whatever its form in a real solid, liquid or vapour. Molecules are chosen to fill series, and some have never been made.", "series": ["Loss of tBu from M(tBu)Cl3 as a radical, in the gas", "Loss of X from SnCl3X as a radical, in the gas", "Loss of tBu from Sn(tBu)Z3 as a radical, in the gas"], "method": {"program": "The DFT code, in Gaussian basis sets, with all electrons and scalar relativity (X2C).", "structures": "Shapes, conformers and spins were searched with the learned potential OrbMol-v2. The lowest few of each spin were then relaxed in PBE0-D3(BJ), which also gave the harmonic vibrations. That used x2c-TZVPPall on C and H, and the energies' basis on other atoms.", "energies": "Single points on those structures, each with a search for lower electronic states, in x2c-TZVPPall (quadruple zeta from K on) with added diffuse functions, and with no counterpoise correction. Open shells are unrestricted, and so is a singlet where that lowers it. Each species has the spin that is lowest in ωB97M-V, which is the main method. ωB97M(2) is a double hybrid.", "CCSD(T)": "On restricted Hartree–Fock orbitals, in x2c-TZVPPall, plus MP2's change on going to x2c-QZVPPall with added diffuse functions. Hf to Hg instead have cc-pwCVTZ-PP and cc-pwCVQZ-PP, with core potentials. The valence is correlated, with any shells just under it, and the rest is frozen. It isn't extrapolated to a complete basis.", "thermal_terms": "An ideal gas at 1 bar, of rigid rotors with PBE0-D3(BJ)'s unscaled harmonic vibrations. The entropy of modes under about 100 cm⁻¹ is damped by Grimme's formula. Only one conformer counts, so entropies and free energies of floppy molecules are rough. All the methods share these terms, and the spin–orbit shift.", "charges_and_bond_orders": "Intrinsic charges and spin populations come from the DFT code's own form of intrinsic atomic orbitals, and bond orders are Wiberg–Mayer indices in similar orbitals.", "spin_orbit_coupling": "Its shift is that of self-consistent two-component PBE0, in a triple-zeta basis with spin–orbit core potentials on heavy atoms. A light degenerate radical has its first-order lowering instead, and a free F, Cl or Br atom has its hydride's shift plus that lowering (an atom's from the DFT code's built-in PBE atom)."}, "check_against_measurements": "On 36 measured main-group bond enthalpies (nearly all to H, halogens or alkyls, and none of them to Ga or In), ωB97M-V is off by a mean of 10 kJ/mol (3.1%), and passes the marks that were set beforehand. Its changes between like molecules are 18% off, and 40 of the 40 clear ones have the right sign. The other methods' mean errors are PBE0-D3(BJ) 4.7% on 39, r²SCAN-D4 5.4% on 39, ωB97M(2) 3.3%, CCSD(T) 3.3% on 38. Cases that the two ωB97M functionals were probably fitted to don't count for those.", "check_of_the_search": "Of 139 random reactions that were searched again, with 2.5 times the effort and other random starts, 0 of 263 species and 2 of 32 saddles came out over 4 kJ/mol lower. The largest fall in a barrier was 41 kJ/mol (13%). The reaction enthalpies moved by a mean of 0.1 kJ/mol (0.04%). That leaves out 1 whose repeat hadn't ended.", "products_less_reactants": {"enthalpy_at_298_K_kJ_per_mol": {"ωB97M-V": 256.9, "PBE0-D3(BJ)": 240.8, "r²SCAN-D4": 223.1, "ωB97M(2)": 269.4, "CCSD(T)": 270.0}, "agreement": "The 5 values agree on its sign. They span 47 kJ/mol, or 18% of ωB97M-V's.", "its_parts_kJ_per_mol": {"ωB97M-V electronic energy": 268.1, "spin–orbit shift": 0.0, "PBE0-D3(BJ) zero-point energy": -13.1, "heating to 298 K": 1.9}, "PBE0-D3(BJ)_entropy_at_298_K_J_per_mol_K": 204, "ωB97M-V_Gibbs_energy_at_1_bar_kJ_per_mol": {"298 K": 196, "500 K": 153, "700 K": 111}, "D3(BJ)_dispersion's_part_of_PBE0's_value_kJ_per_mol": 20.7}, "the_broken_bond_in_PBE0-D3(BJ)": {"ligand": "tBu", "distances_Å": {"Sn–C": 2.167}, "bond_order": 0.77, "relaxed_force_constant_N_per_m": 176, "ligand's_intrinsic_charge_e": -0.1, "ligand's_Bader_charge_e": -0.15, "electronic_energy_to_part_the_unrelaxed_fragments_kJ_per_mol": 276, "their_relaxation_afterwards_kJ_per_mol": {"the rest": 0, "the ligand": -24}}, "ceilings_on_the_rate": {"method": "A rough ceiling, as no path was searched: the equilibrium constant, times the rate at which the two products would rejoin if every collision of hard spheres 5 Å across did so, and at most kT/h. A barrier to rejoining, a change of spin or the need to line up makes the real rate lower, perhaps by powers of ten. It's the forward rate alone, in the high-pressure limit, so a small molecule at a reactor's pressure can be far slower, and a surface far faster. The rates aren't checked against measurements, and an error of 10 kJ/mol changes one 8-fold at 300 °C. The methods share their entropies, whose error can be tenfold too, and isn't in the spread.", "200 °C": {"log10_of_the_rate_per_s": {"ωB97M-V": -7.8, "PBE0-D3(BJ)": -6.0, "r²SCAN-D4": -4.1, "ωB97M(2)": -9.2, "CCSD(T)": -9.3}, "spread_across_methods_in_powers_of_ten": 5.2, "in_ωB97M-V": {"set_by": "the products' parting", "ΔH_kJ_per_mol": 255, "log10_of_the_prefactor_of_exp(−ΔH/RT)_per_s": 20.3}}, "300 °C": {"log10_of_the_rate_per_s": {"ωB97M-V": -2.9, "PBE0-D3(BJ)": -1.4, "r²SCAN-D4": 0.2, "ωB97M(2)": -4.0, "CCSD(T)": -4.1}, "spread_across_methods_in_powers_of_ten": 4.3, "in_ωB97M-V": {"set_by": "the products' parting", "ΔH_kJ_per_mol": 254, "log10_of_the_prefactor_of_exp(−ΔH/RT)_per_s": 20.3}}, "400 °C": {"log10_of_the_rate_per_s": {"ωB97M-V": 0.6, "PBE0-D3(BJ)": 1.8, "r²SCAN-D4": 3.2, "ωB97M(2)": -0.4, "CCSD(T)": -0.4}, "spread_across_methods_in_powers_of_ten": 3.6, "in_ωB97M-V": {"set_by": "the products' parting", "ΔH_kJ_per_mol": 252, "log10_of_the_prefactor_of_exp(−ΔH/RT)_per_s": 20.2}}}, "species": [{"species": "Sn(tBu)Cl3", "name": "(tert-butyl)trichlorotin", "formula": "C4H9Cl3Sn", "spin": "singlet", "starts_relaxed": {"by the learned potential": 16, "by DFT, until clearly higher": 1}, "in_PBE0-D3(BJ)": {"bonds_to_the_centre": [{"ligand": "tBu", "count": 1, "distances_Å": {"Sn–C": 2.167}, "bond_order": 0.77, "relaxed_force_constant_N_per_m": 176, "ligand's_intrinsic_charge_e": -0.1}, {"ligand": "Cl", "count": 3, "distances_Å": {"Sn–Cl": 2.322}, "bond_order": 0.82, "relaxed_force_constant_N_per_m": 219, "ligand's_intrinsic_charge_e": -0.37}], "angles_degrees": {"C–Sn–Cl": [112], "Cl–Sn–Cl": [107]}, "centre's_charge_e": {"intrinsic": 1.21, "Bader": 1.86}, "dipole_moment_D": 4.29, "highest_filled_level_eV": -8.17, "orbital_gap_eV": 6.17, "zero_point_energy_kJ_per_mol": 327.4, "entropy_at_298_K_J_per_mol_K": 457, "strongest_harmonic_infrared_bands_[cm⁻¹,km/mol]": [[359, 44], [376, 142], [1186, 77], [3027, 73], [3100, 32]], "atoms_Å": "Sn 0.000 0.000 0.000; C 1.175 -0.662 2.672; C -0.210 -0.680 2.046; C -1.153 0.284 2.747; C -0.783 -2.087 1.997; H 1.606 0.341 2.685; H 1.099 -1.003 3.711; H 1.867 -1.330 2.156; H -2.143 0.299 2.285; H -1.278 -0.036 3.788; H -0.763 1.303 2.760; H -1.766 -2.113 1.521; H -0.125 -2.780 1.470; H -0.902 -2.457 3.021; Cl -2.026 0.015 -1.134; Cl 0.848 2.159 -0.124; Cl 1.434 -1.349 -1.230"}}, {"species": "SnCl3", "name": "tin trichloride", "formula": "Cl3Sn", "spin": "doublet", "⟨S²⟩_in_ωB97M-V": 0.755, "starts_relaxed": {"by the learned potential": 16, "by DFT, until clearly higher": 3}, "in_PBE0-D3(BJ)": {"bonds_to_the_centre": [{"ligand": "Cl", "count": 3, "distances_Å": {"Sn–Cl": 2.331}, "bond_order": 0.89, "relaxed_force_constant_N_per_m": 207, "ligand's_intrinsic_charge_e": -0.33}], "angles_degrees": {"Cl–Sn–Cl": [108]}, "centre's_charge_e": {"intrinsic": 1.0, "Bader": 1.58}, "centre's_intrinsic_spin_population": 0.59, "dipole_moment_D": 1.97, "highest_filled_level_eV": -7.72, "orbital_gap_eV": 2.65, "zero_point_energy_kJ_per_mol": 8.3, "entropy_at_298_K_J_per_mol_K": 348, "strongest_harmonic_infrared_bands_[cm⁻¹,km/mol]": [[118, 6], [345, 10], [366, 146]], "atoms_Å": "Sn 0.000 0.000 0.000; Cl -1.473 1.237 1.317; Cl 0.089 1.012 -2.099; Cl 2.119 0.175 0.958"}}, {"species": "tBu", "name": "tert-butyl radical", "formula": "C4H9", "smiles": "C[C](C)C", "spin": "doublet", "⟨S²⟩_in_ωB97M-V": 0.754}], "run_times": ["search over shapes, conformers and spins, with the learned potential OrbMol-v2, 3 runs (4 to 17 atoms): 9 to 91 s each on 4 vCPUs (AMD EPYC).", "PBE0-D3(BJ) relaxations and vibrations, in the DFT code (17 atoms): 279 s on 8 vCPUs (AMD EPYC).", "single points in four functionals, with PBE0's charges and bond orders, in the DFT code (17 atoms): 150 s on 8 vCPUs (AMD EPYC).", "PBE0-D3(BJ) relaxations and vibrations, in the DFT code, 2 runs (4 to 13 atoms): 42 to 277 s each on 4 vCPUs (AMD EPYC).", "single points in four functionals, with PBE0's charges and bond orders, in the DFT code, 2 runs (4 to 13 atoms): 39 to 46 s each on 4 vCPUs (AMD EPYC).", "PBE0 single points without and with spin–orbit coupling, in the DFT code (17 atoms): 21 s on 8 vCPUs (AMD EPYC).", "CCSD(T) in a triple-zeta basis, and MP2 in a quadruple-zeta one, in the DFT code (17 atoms): 239 s on 32 vCPUs (AMD EPYC).", "PBE0 single points without and with spin–orbit coupling, in the DFT code, 2 runs (4 to 13 atoms): 26 to 43 s each on 4 vCPUs (AMD EPYC).", "CCSD(T) in a triple-zeta basis, and MP2 in a quadruple-zeta one, in the DFT code, 2 runs (4 to 13 atoms): 57 to 83 s each on 8 vCPUs (AMD EPYC).", "PBE0-D3(BJ) single points of the two unrelaxed fragments, in the DFT code (4 atoms): 8 s on 4 vCPUs (AMD EPYC)."]}